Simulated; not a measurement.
{"formula": "MoNiAs2", "space_group": "P6_3/mmc", "property": "plasma frequency and Fermi velocity", "method": {"name": "r²SCAN", "program": "The DFT code and BoltzTraP2 26.3.1", "known_error": "In our tests on 28 metals, its plasma frequencies missed the measured ones by 13% in the median and were mostly too high, most of all in the magnets Fe and FeSn, at 1.7 and 2.6 times the measured."}, "notes": ["BoltzTraP2 interpolated the bands from 931 irreducible k-points. The sums over the Fermi surface are at 300 K, without spin–orbit coupling. The plasma frequency is Drude's, unscreened. All electrons are taken to have one mean free path λ, which isn't calculated. Correlations that make electrons heavier are left out."], "values": {"plasma_frequency_eV": 3.34, "rms_fermi_velocity_1e5_m_per_s": 4.46, "resistivity_times_mean_free_path_1e-16_ohm_m2": 20.2, "lowest_plasma_frequency_eV": 3.27, "highest_plasma_frequency_eV": 3.49, "resistivity_times_mean_free_path_along_best_axis_1e-16_ohm_m2": 19.5, "resistivity_times_mean_free_path_along_worst_axis_1e-16_ohm_m2": 20.6}, "structure": {"cell": {"a": 3.482, "c": 11.556}, "sites": [["Mo", "2b", 0, 0, 0.25], ["Ni", "2a", 0, 0, 0], ["As", "4f", "1/3", "2/3", 0.1128]], "relaxed_in": "r²SCAN", "starting_structure": "a calculated one, made by putting other elements into a structure from the Materials Project or the Crystallography Open Database and relaxing it with the learned potential PET-OMat"}, "ground_state": {"method": "r²SCAN", "program": "dft", "energy_above_hull_meV_per_atom": 0, "magnetic_order": "none"}, "notes_on_the_results": {"notes": ["The plasma frequency is 3.27 eV in the ab plane and 3.49 along c, with a root mean square of 3.34. On their own k-mesh, these sums have 0.33 states per eV and atom at the Fermi level.", "The resistivity times λ is 20.6 × 10⁻¹⁶ Ω m² in the ab plane and 19.5 along c, with a harmonic mean of 20.2."]}, "run_times": {"this_property": ["r²SCAN single point with band energies, 2 runs (8 atoms, 484 k-points): 13 s (bands at 63 k-points) and 20 s (bands at 160 k-points) on 4 vCPUs (AMD EPYC).", "r²SCAN single point with band energies, 5 runs (8 atoms, 484 k-points): from 8 s (bands at 320 k-points) to 16 s (bands at 931 k-points) on 16 vCPUs (AMD EPYC), summing to 51 s.", "BoltzTraP2, band interpolation and Boltzmann transport, 4 runs (8 atoms): from 4 s (5 bands, 350 irreducible k-points) to 10 s (5 bands, 931 irreducible k-points) on 4 vCPUs (Intel Xeon), summing to 24 s.", "Together these used 17 vCPU-minutes."]}}